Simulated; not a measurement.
{"material": "amorphous Ge₉Te₈₀Se₁₁", "family": "selector and phase-change alloys", "design": {"base": "Te", "second": "Se", "second_percent": 11, "third": "Ge", "third_percent": 9, "fourth": null, "fourth_percent": 0}, "nominal_atomic_percent": {"Ge": 9.0, "Se": 11.0, "Te": 80.0}, "method": "One cell of this glass, which learned potentials quenched from the melt and DFT then relaxed. One cell's values scatter about the glass's. The melts were cooled under a load, which was chosen to bring six trial glasses near their measured densities. So fast a quench leaves more disorder than a real glass has, and the composition may really crystallise or unmix. VASP then calculated the cells in r²SCAN+rVV10 at one k-point, without spin. A cell counts as relaxed if no force is over 0.15 eV/Å. A learned potential proposes how the ions follow a strain or a field, and directions in which it slides are pinned. That can leave one cell's modulus a fifth too high. The moduli are Voigt's averages, an upper bound. Neighbours are counted within 0.4 Å of the sum of their covalent radii but not across four-membered rings, and their means are over the atoms. The mean bond length averages each kind of bond's median. The formation energy is from the elements' crystals and molecules, whose runs had their own cutoff and k-meshes, with no correction. The electrons' responses are plain r²SCAN's. The spectrum is of independent electrons on a finer mesh, with the empty bands raised by HSE06's shift. Tauc's line is fitted where α is 100,000 to 400,000 per cm. The index is at 1550 nm, from that spectrum alone. The index leaves out the defects' absorption, below the Tauc gap or under 0.25 eV in r²SCAN. A nearly gapless cell's index can be a fifth from the others'.", "check_against_measurements": {"summary": "Against measurements on chalcogenide films and glasses, this method's mean error, and its root-mean-square error in a change, were: density 3% low and 4% (32 cases, and 1 with no value); Young's modulus 14% low and 20% (32 cases); index 7% high and 11% (18 cases); dielectric constant κ 4% high and 24% (8 cases, and 2 with no value); Tauc gap 22% low and 29% (27 cases). Over amorphous materials of all sorts, they were 1% high and 2% for 50 bond lengths, and 1% high and 13% for 53 coordination numbers. Between like materials the Tauc gap did no better than predicting no change. There were too few cases to judge dielectric constant κ. No formation energy or thermal conductivity was compared.", "properties": {"density": {"bar": "met", "least_change_taken_as_resolved": "10%"}, "Young's modulus": {"bar": "missed, with an error in a change of 20%, against a bar of 13% and 44% for predicting no change", "least_change_taken_as_resolved": "22%"}, "refractive index": {"bar": "missed, with an error in a change of 11%, against a bar of 3.5% and 22% for predicting no change", "least_change_taken_as_resolved": "13%"}, "mean bond length": {"bar": "missed, with an error in a change of 2.7% among films, against a bar of 2% and 22% for predicting no change", "least_change_taken_as_resolved": "4%"}, "mean coordination number": {"bar": "missed, with an error in a change of 13% (15% among films), against a bar of 10% and 69% for predicting no change", "least_change_taken_as_resolved": "17%"}}, "failed": {"Tauc gap, between like materials": "an error in a change of 29%, against a bar of 9% and 24% for predicting no change"}}, "atoms_in_the_cell": {"Ge": 9, "Se": 11, "Te": 80}, "density_g_per_cm3": 5.546, "youngs_modulus_gpa": 17.844, "mean_coordination": 2.24, "mean_bond_length_angstrom": 2.713, "formation_energy_ev_per_atom": 0.069, "refractive_index": 4.307, "tauc_gap_ev": 0.64, "bulk_modulus_gpa": 15.14, "shear_modulus_gpa": 6.844, "hse06_gap_between_levels_at_gamma_ev": 0.25, "failures": ["It gave no response to a field. Its gap in r²SCAN is under 0.25 eV, which is too narrow for a finite field."], "structure_from_the_learned_potential": {"cubic_cell_side_angstrom": 15.053, "positions_angstrom": {"Ge": [[13.859, 14.959, 7.009], [8.342, 5.619, 4.721], [4.092, 10.578, 0.688], [1.545, 1.858, 5.599], [12.597, 1.643, 9.979], [13.464, 3.478, 6.947], [3.771, 0.824, 3.51], [3.016, 8.23, 14.051], [9.298, 8.482, 5.606]], "Se": [[4.278, 8.207, 1.054], [12.56, 1.543, 5.899], [14.17, 3.242, 9.189], [1.389, 0.536, 3.614], [11.001, 10.798, 0.986], [3.188, 10.554, 13.511], [1.047, 0.455, 7.458], [7.768, 6.944, 6.612], [12.991, 14.447, 9.165], [0.375, 3.97, 5.641], [9.947, 7.109, 3.75]], "Te": [[4.091, 2.348, 5.59], [3.465, 5.562, 8.086], [6.35, 5.164, 3.143], [4.084, 9.076, 5.879], [13.861, 13.155, 5.096], [6.144, 5.241, 14.234], [5.851, 9.502, 3.825], [9.062, 13.916, 14.07], [3.25, 14.294, 9.984], [5.346, 2.859, 13.126], [9.99, 4.99, 13.05], [11.298, 9.176, 7.075], [13.054, 1.275, 12.51], [0.683, 7.742, 7.065], [2.06, 1.091, 13.631], [8.27, 7.992, 0.68], [10.967, 8.335, 0.244], [14.843, 10.32, 6.248], [0.773, 4.353, 12.007], [4.595, 14.175, 12.654], [14.097, 13.852, 0.425], [11.774, 10.139, 3.347], [14.691, 10.98, 11.813], [13.268, 0.94, 2.072], [5.304, 12.27, 8.359], [3.255, 1.969, 9.811], [2.112, 4.758, 14.898], [5.844, 5.015, 9.35], [9.65, 13.565, 1.761], [13.669, 5.154, 1.664], [10.583, 4.732, 1.054], [2.448, 11.603, 2.487], [7.548, 14.377, 5.623], [5.877, 2.247, 8.912], [11.948, 3.944, 3.522], [10.509, 10.57, 11.633], [8.121, 10.705, 4.833], [14.494, 7.051, 4.667], [9.738, 8.269, 9.457], [10.169, 2.29, 9.347], [4.174, 6.252, 5.537], [12.625, 11.078, 9.93], [0.519, 7.538, 14.553], [2.67, 5.009, 2.641], [6.529, 11.543, 0.702], [10.121, 14.636, 6.953], [6.484, 12.391, 11.463], [7.613, 1.584, 4.024], [12.943, 4.686, 12.643], [5.638, 8.491, 10.205], [5.633, 14.403, 0.455], [12.624, 7.393, 12.179], [0.482, 0.167, 11.562], [11.494, 5.292, 6.822], [7.59, 2.287, 11.592], [9.577, 2.243, 13.628], [7.845, 3.724, 1.206], [10.396, 5.107, 9.46], [13.744, 7.251, 9.621], [1.195, 6.739, 10.696], [9.399, 3.335, 5.603], [14.399, 10.048, 14.993], [1.784, 13.909, 0.515], [1.127, 12.017, 8.092], [11.377, 13.035, 12.866], [8.271, 14.207, 10.297], [10.339, 1.008, 2.561], [4.479, 1.919, 1.262], [4.113, 6.566, 12.393], [1.572, 7.544, 2.965], [14.818, 10.428, 2.651], [3.754, 12.518, 5.992], [9.481, 12.394, 8.494], [7.149, 10.061, 8.41], [7.849, 7.42, 11.56], [1.739, 10.296, 10.092], [5.152, 13.582, 3.769], [7.396, 9.63, 13.681], [11.105, 12.542, 4.901], [14.994, 2.946, 0.484]]}}, "structure_relaxed_by_dft": {"cubic_cell_side_angstrom": 15.201, "positions_angstrom": {"Ge": [[13.894, 15.083, 7.108], [8.486, 5.676, 4.758], [4.205, 10.686, 0.711], [1.478, 1.851, 5.711], [12.63, 1.636, 10.08], [13.565, 3.468, 7.029], [3.673, 0.78, 3.543], [3.062, 8.251, 14.305], [9.478, 8.552, 5.718]], "Se": [[4.281, 8.326, 1.186], [12.613, 1.533, 6.012], [14.224, 3.235, 9.282], [1.271, 0.619, 3.667], [11.222, 10.91, 0.785], [3.231, 10.567, 13.721], [0.955, 0.409, 7.539], [7.909, 7.005, 6.659], [13.032, 14.573, 9.26], [0.347, 3.984, 5.753], [10.13, 7.189, 3.837]], "Te": [[4.062, 2.163, 5.72], [3.571, 5.739, 8.154], [6.554, 5.311, 3.081], [4.192, 9.021, 5.773], [13.946, 13.269, 5.203], [6.163, 5.274, 14.452], [6.067, 9.616, 3.85], [9.263, 14.186, 14.234], [3.345, 14.633, 10.029], [5.48, 2.864, 13.349], [10.116, 5.188, 13.398], [11.392, 9.3, 7.298], [13.122, 1.235, 12.614], [0.817, 7.936, 7.06], [1.933, 1.131, 13.758], [8.458, 8.11, 0.837], [11.135, 8.395, 0.19], [14.919, 10.442, 6.332], [0.737, 4.422, 12.028], [4.58, 14.294, 12.623], [14.081, 14.003, 0.522], [11.92, 10.253, 3.192], [14.748, 11.292, 11.861], [13.369, 1.057, 2.148], [5.309, 12.298, 8.41], [3.454, 2.15, 9.715], [2.072, 4.741, 15.045], [5.922, 5.335, 9.535], [9.918, 13.635, 1.711], [13.851, 5.195, 1.781], [10.737, 4.795, 1.14], [2.619, 11.834, 2.517], [7.267, 14.697, 5.893], [6.094, 2.503, 8.943], [12.178, 3.814, 3.521], [10.44, 10.545, 11.663], [8.266, 10.797, 5.054], [14.672, 7.177, 4.75], [9.893, 8.227, 9.62], [10.217, 2.273, 9.432], [4.293, 6.22, 5.542], [12.605, 11.271, 10.078], [0.552, 7.505, 14.648], [2.681, 5.12, 2.64], [6.622, 11.667, 0.571], [9.932, 14.652, 6.921], [6.497, 12.549, 11.536], [7.617, 1.595, 4.107], [13.061, 4.863, 12.718], [5.792, 8.448, 10.482], [5.644, 14.607, 0.533], [12.831, 7.541, 12.139], [0.415, 0.233, 11.645], [11.628, 5.318, 6.853], [7.705, 2.355, 11.762], [9.733, 2.34, 13.794], [8.044, 3.715, 1.275], [10.524, 5.117, 9.404], [14.03, 7.466, 9.596], [1.288, 6.801, 10.765], [9.427, 3.327, 5.595], [14.625, 10.044, 15.014], [1.627, 14.126, 0.462], [1.163, 12.126, 8.103], [11.41, 13.042, 12.887], [8.392, 14.318, 10.515], [10.549, 0.937, 2.613], [4.51, 1.902, 1.365], [4.177, 6.571, 12.667], [1.611, 7.646, 2.999], [15.193, 10.589, 2.462], [3.742, 12.591, 6.074], [9.52, 12.538, 8.655], [7.112, 9.998, 8.532], [8.058, 7.211, 11.818], [1.636, 10.429, 10.209], [5.083, 13.694, 3.682], [7.444, 9.563, 13.924], [11.224, 12.485, 4.783], [15.034, 3.061, 0.325]]}}, "run_times": ["melt and quench on a learned NEP in LAMMPS, and an anneal on PET-MAD-S 1.6, 6 runs (100 atoms): 778 to 1,243 s each on 4 vCPUs (AMD EPYC).", "r²SCAN+rVV10 relaxation in VASP, 6 runs (100 atoms): 820 to 3,302 s each on 16 vCPUs (AMD EPYC, Intel Xeon).", "a step, with no result, 4 runs: 62 to 175 s each on 16 vCPUs (AMD EPYC, Intel Xeon).", "r²SCAN+rVV10 elastic constants in VASP, 6 runs (100 atoms): 1,043 to 1,865 s each on 16 vCPUs (AMD EPYC, Intel Xeon).", "HSE06 levels in VASP, 4 runs (100 atoms): 204 to 352 s each on 16 vCPUs (AMD EPYC).", "r²SCAN optical spectrum in VASP, 4 runs (100 atoms): 662 to 1,090 s each on 16 vCPUs (AMD EPYC)."]}